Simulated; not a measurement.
{"material": "amorphous Al₀.₅Ge₀.₅O₁.₅N₀.₁₇ on GaN", "family": "amorphous insulators on GaN and silicon carbide", "design": {"channel": "GaN", "host": "Al", "guest": "Ge", "share": 0.5, "nitrogen": 0.1}, "what": "one cell of amorphous Al₀.₅Ge₀.₅O₁.₅N₀.₁₇", "formula": "Al23Ge23N7O70", "method": "Quenched from the melt with the learned potential PET-MAD, which also gave the vibrations, and relaxed with its cell in r²SCAN (our DFT code). The gap with vibrations is from one snapshot, so its difference from the gap at rest is noisy. A gap is at Γ. It passes over one filled level for every 20 anions, and up to as many empty ones that are spread over fewer than ten atoms. The optical permittivity is from r²SCAN in VASP.", "check_against_measurements": {"summary": "Barriers for holes were compared with 18 photoemission values from three groups, mostly of simple oxides on GaN. A change of insulator within one group's values was 0.63 eV off, against 1.03 eV for predicting no change, but among the metal oxides alone it was hardly better than predicting no change. Barriers for electrons failed the same check (1.6 eV off, no better than no change), and oxynitrides, the interface's own dipole and the other properties are unchecked.", "properties": {"barrier for holes": {"bar": "missed, with an error in a change of 0.63 eV, where 0.5 was allowed and predicting no change gives 1.03", "least_change_taken_as_resolved": "0.65 eV"}}, "failed": {"barrier for electrons": "an error in a change of 1.63 eV, against a bar of 0.50 and 1.60 for predicting no change"}}, "known_limit": "Against 12 measured cases on GaN and SiC, ten of this method's conduction edges were within about 0.8 eV, as often high as low. MgO's was about 3 eV too low, and that of an oxide of Al and Ti 1.5 eV too high. So a change in the barrier for electrons between insulators was no better than predicting none.", "caveats": ["By our own rule, a cell is partly crystallised if its cations' strongest Bragg peak is over half a perfect crystal's. Glassy ones have 0.15 to 0.4 of it, and some lie between.", "The hybrid's gaps of these glasses can miss those of real films by about 2 eV either way. Silica's is 9.9 eV against a measured 8.9 (Afanas'ev and Stesmans, 2000), and MgO's barriers on GaN are 2.3 eV for holes and 0.1 for electrons, against a measured 1.2 and 2.8 (Supardan and colleagues, 2019)."], "quench_ps": 13.8, "partly_crystallised": false, "density_g_cm3": 3.147, "optical_permittivity_zz": 2.544, "gap_ev": {"r2scan": 3.536, "hse06": 4.595, "dielectric_dependent_pbe0": 6.745, "dielectric_dependent_pbe0_with_vibrations": 6.329}, "cations": {"Al": {"anions_around": 4.261, "median_bond_angstrom": 1.806}, "Ge": {"anions_around": 4.087, "median_bond_angstrom": 1.763}}, "largest_force_left_ev_angstrom": 0.043, "structure_from_learned_potential": {"lattice_angstrom": [[12.313, 0.0, 0.0], [0.0, 12.313, 0.0], [0.0, 0.0, 12.313]], "sites_fractional": [["O", 0.2894, 0.4472, 0.4029], ["O", 0.0895, 0.9933, 0.1992], ["N", 0.4393, 0.562, 0.2977], ["O", 0.7593, 0.0961, 0.5433], ["Al", 0.7634, 0.5628, 0.107], ["O", 0.0112, 0.3299, 0.0669], ["Al", 0.1322, 0.2989, 0.1463], ["O", 0.3458, 0.4541, 0.8108], ["Al", 0.5474, 0.8533, 0.6708], ["O", 0.0352, 0.339, 0.6825], ["O", 0.8151, 0.2745, 0.1899], ["O", 0.2159, 0.6345, 0.2264], ["Ge", 0.9947, 0.0974, 0.1993], ["N", 0.6005, 0.3885, 0.5637], ["Al", 0.4059, 0.9561, 0.2739], ["N", 0.6464, 0.6069, 0.4235], ["Al", 0.4808, 0.3121, 0.5229], ["Al", 0.8649, 0.37, 0.0941], ["Al", 0.5132, 0.6318, 0.061], ["Al", 0.5856, 0.2692, 0.3478], ["Ge", 0.6696, 0.0795, 0.6594], ["O", 0.5984, 0.7963, 0.3145], ["Ge", 0.6767, 0.3301, 0.6727], ["Ge", 0.0132, 0.0789, 0.5185], ["O", 0.9286, 0.9718, 0.4924], ["Al", 0.1882, 0.5256, 0.1291], ["Ge", 0.3483, 0.6856, 0.271], ["O", 0.6116, 0.1896, 0.2211], ["Al", 0.7586, 0.1567, 0.2645], ["O", 0.5996, 0.9872, 0.9492], ["O", 0.5296, 0.1819, 0.4716], ["Ge", 0.5335, 0.2393, 0.1044], ["O", 0.5489, 0.7358, 0.9582], ["O", 0.8742, 0.4868, 0.7744], ["O", 0.2209, 0.4655, 0.6126], ["O", 0.6798, 0.3966, 0.8035], ["Ge", 0.6486, 0.9139, 0.252], ["Al", 0.696, 0.9484, 0.8594], ["O", 0.9556, 0.8762, 0.048], ["O", 0.676, 0.5808, 0.6619], ["O", 0.4633, 0.3442, 0.3817], ["O", 0.7492, 0.843, 0.4701], ["Ge", 0.3759, 0.5577, 0.4389], ["Ge", 0.3459, 0.5378, 0.9208], ["N", 0.8151, 0.3128, 0.6262], ["O", 0.8497, 0.4209, 0.41], ["O", 0.614, 0.2053, 0.6977], ["O", 0.9504, 0.2013, 0.4722], ["O", 0.8246, 0.6873, 0.0967], ["O", 0.459, 0.9749, 0.399], ["O", 0.9624, 0.1112, 0.0619], ["Al", 0.7922, 0.9764, 0.4548], ["Ge", 0.9652, 0.4945, 0.4356], ["O", 0.553, 0.765, 0.5599], ["O", 0.0761, 0.4138, 0.406], ["O", 0.8372, 0.4772, 0.1974], ["O", 0.4351, 0.839, 0.7601], ["O", 0.2317, 0.5197, 0.9992], ["N", 0.4149, 0.2944, 0.1671], ["Ge", 0.3293, 0.1722, 0.1466], ["O", 0.4507, 0.1263, 0.0509], ["Ge", 0.9217, 0.4156, 0.6641], ["Ge", 0.8273, 0.8218, 0.0653], ["Ge", 0.4722, 0.0539, 0.5146], ["O", 0.9543, 0.5215, 0.5734], ["Ge", 0.6016, 0.5349, 0.552], ["O", 0.2164, 0.4027, 0.1972], ["Al", 0.1831, 0.4064, 0.495], ["O", 0.0686, 0.2168, 0.2546], ["O", 0.2784, 0.2262, 0.3032], ["N", 0.7325, 0.2498, 0.3805], ["O", 0.6372, 0.4147, 0.2852], ["O", 0.398, 0.6956, 0.1221], ["O", 0.3427, 0.0812, 0.5634], ["O", 0.1174, 0.0669, 0.4166], ["O", 0.6234, 0.5973, 0.1554], ["O", 0.2239, 0.2505, 0.726], ["Al", 0.4975, 0.9909, 0.039], ["Al", 0.7151, 0.3466, 0.9348], ["Al", 0.742, 0.5328, 0.7788], ["Ge", 0.8156, 0.2382, 0.4986], ["O", 0.3353, 0.8327, 0.2441], ["O", 0.9905, 0.6194, 0.3708], ["O", 0.0786, 0.1061, 0.6402], ["Al", 0.6738, 0.7423, 0.8802], ["Ge", 0.4281, 0.789, 0.8876], ["O", 0.4538, 0.5452, 0.5542], ["Al", 0.3456, 0.3617, 0.2879], ["O", 0.0382, 0.1863, 0.8595], ["O", 0.8409, 0.2777, 0.9625], ["Al", 0.0833, 0.2178, 0.7309], ["O", 0.2089, 0.2018, 0.0789], ["O", 0.3345, 0.6853, 0.8999], ["O", 0.0321, 0.7829, 0.2401], ["Al", 0.2886, 0.386, 0.7049], ["Ge", 0.6404, 0.7569, 0.4499], ["O", 0.3767, 0.3044, 0.6142], ["Al", 0.2782, 0.1962, 0.6044], ["O", 0.7494, 0.0373, 0.767], ["N", 0.5617, 0.9921, 0.6148], ["Ge", 0.5871, 0.5496, 0.296], ["O", 0.6124, 0.28, 1.0], ["O", 0.4684, 0.5212, 0.9903], ["O", 0.7669, 0.4523, 0.0159], ["O", 0.8792, 0.0778, 0.2722], ["Ge", 0.0579, 0.6461, 0.2515], ["O", 0.1937, 0.2587, 0.4974], ["O", 0.5266, 0.9521, 0.1807], ["O", 0.7017, 0.0172, 0.3363], ["Al", 0.7819, 0.3786, 0.2944], ["O", 0.3251, 0.0396, 0.197], ["O", 0.7669, 0.8415, 0.9358], ["Ge", 0.0688, 0.8695, 0.1337], ["Al", 0.316, 0.8163, 0.0969], ["O", 0.7184, 0.6155, 0.8863], ["O", 0.0488, 0.5561, 0.1448], ["O", 0.3166, 0.686, 0.4149], ["Ge", 0.9703, 0.2191, 0.9719], ["O", 0.1819, 0.8257, 0.065], ["O", 0.6479, 0.8352, 0.775], ["O", 0.7487, 0.9001, 0.1538], ["O", 0.3959, 0.8878, 0.9971], ["Ge", 0.1604, 0.192, 0.3723]]}, "structure_after_r2scan": {"lattice_angstrom": [[12.359, -0.085, -0.268], [-0.085, 12.414, -0.114], [-0.268, -0.114, 12.077]], "sites_fractional": [["O", 0.2926, 0.444, 0.3942], ["O", 0.0886, 0.9951, 0.1957], ["N", 0.4425, 0.5623, 0.295], ["O", 0.7608, 0.0966, 0.5547], ["Al", 0.7648, 0.5619, 0.1062], ["O", 0.0065, 0.3255, 0.0613], ["Al", 0.1305, 0.2913, 0.1379], ["O", 0.3538, 0.4605, 0.8056], ["Al", 0.5404, 0.8569, 0.6703], ["O", 0.0381, 0.3488, 0.6943], ["O", 0.8147, 0.2779, 0.1915], ["O", 0.2194, 0.631, 0.2209], ["Ge", 0.9893, 0.0924, 0.1893], ["N", 0.6018, 0.3885, 0.5621], ["Al", 0.4061, 0.9557, 0.2716], ["N", 0.6473, 0.6085, 0.4295], ["Al", 0.4772, 0.3131, 0.5221], ["Al", 0.8658, 0.3707, 0.0967], ["Al", 0.5144, 0.6344, 0.0628], ["Al", 0.5891, 0.271, 0.3511], ["Ge", 0.6707, 0.081, 0.6697], ["O", 0.5965, 0.7962, 0.3178], ["Ge", 0.6817, 0.3321, 0.6723], ["Ge", 0.0203, 0.0818, 0.5168], ["O", 0.9304, 0.9763, 0.5005], ["Al", 0.185, 0.5196, 0.1246], ["Ge", 0.3524, 0.6858, 0.2686], ["O", 0.6113, 0.1902, 0.22], ["Al", 0.7599, 0.1609, 0.2627], ["O", 0.5998, 0.9853, 0.9538], ["O", 0.5307, 0.1846, 0.4766], ["Ge", 0.5287, 0.2364, 0.1006], ["O", 0.5454, 0.7328, 0.9552], ["O", 0.8763, 0.4951, 0.78], ["O", 0.2232, 0.4674, 0.6045], ["O", 0.6802, 0.4011, 0.8039], ["Ge", 0.6486, 0.912, 0.2574], ["Al", 0.6953, 0.945, 0.8669], ["O", 0.9517, 0.8753, 0.0534], ["O", 0.6756, 0.585, 0.6713], ["O", 0.4647, 0.3415, 0.377], ["O", 0.7476, 0.8444, 0.4867], ["Ge", 0.3793, 0.5557, 0.4347], ["Ge", 0.3427, 0.5383, 0.9211], ["N", 0.8201, 0.3172, 0.632], ["O", 0.8472, 0.4353, 0.4167], ["O", 0.6242, 0.2087, 0.7069], ["O", 0.9514, 0.2014, 0.4795], ["O", 0.8317, 0.6843, 0.1077], ["O", 0.4577, 0.9786, 0.4011], ["O", 0.955, 0.1069, 0.0493], ["Al", 0.7912, 0.9757, 0.4675], ["Ge", 0.9679, 0.5035, 0.4382], ["O", 0.5461, 0.7683, 0.558], ["O", 0.0719, 0.4213, 0.3984], ["O", 0.8383, 0.4778, 0.2007], ["O", 0.429, 0.8368, 0.7555], ["O", 0.2284, 0.5155, 0.9935], ["N", 0.4101, 0.2892, 0.1585], ["Ge", 0.3262, 0.1654, 0.1363], ["O", 0.4475, 0.1212, 0.0436], ["Ge", 0.9262, 0.4246, 0.6697], ["Ge", 0.8269, 0.8165, 0.0739], ["Ge", 0.4689, 0.0601, 0.5186], ["O", 0.9648, 0.5278, 0.5805], ["Ge", 0.6037, 0.5346, 0.5553], ["O", 0.2154, 0.3964, 0.1895], ["Al", 0.1854, 0.4079, 0.4827], ["O", 0.0671, 0.2124, 0.2467], ["O", 0.2791, 0.2194, 0.2959], ["N", 0.737, 0.2508, 0.3838], ["O", 0.6385, 0.4146, 0.288], ["O", 0.4014, 0.6987, 0.1214], ["O", 0.3389, 0.0863, 0.5609], ["O", 0.1151, 0.065, 0.4104], ["O", 0.6272, 0.5975, 0.1574], ["O", 0.2284, 0.2604, 0.7303], ["Al", 0.4958, 0.9881, 0.0379], ["Al", 0.7082, 0.3424, 0.9346], ["Al", 0.7444, 0.5347, 0.7897], ["Ge", 0.8179, 0.2335, 0.5075], ["O", 0.3349, 0.8319, 0.2435], ["O", 0.9991, 0.6259, 0.3731], ["O", 0.1042, 0.1203, 0.6331], ["Al", 0.6686, 0.7401, 0.8803], ["Ge", 0.4231, 0.7857, 0.8836], ["O", 0.457, 0.5416, 0.5551], ["Al", 0.3457, 0.3554, 0.2805], ["O", 0.029, 0.1836, 0.8512], ["O", 0.8305, 0.2709, 0.9558], ["Al", 0.0891, 0.2282, 0.7342], ["O", 0.2028, 0.1941, 0.0688], ["O", 0.3293, 0.6833, 0.8982], ["O", 0.0466, 0.7811, 0.2406], ["Al", 0.2925, 0.3899, 0.6985], ["Ge", 0.6393, 0.757, 0.4562], ["O", 0.3727, 0.3038, 0.6092], ["Al", 0.2665, 0.1948, 0.6049], ["O", 0.7511, 0.0354, 0.7794], ["N", 0.5576, 0.9976, 0.623], ["Ge", 0.5896, 0.5487, 0.2968], ["O", 0.6041, 0.2804, 0.9965], ["O", 0.4641, 0.5212, 0.9974], ["O", 0.7673, 0.4486, 0.0147], ["O", 0.875, 0.078, 0.2608], ["Ge", 0.064, 0.644, 0.2507], ["O", 0.1909, 0.2615, 0.4876], ["O", 0.5266, 0.9516, 0.1826], ["O", 0.7059, 0.0148, 0.3443], ["Al", 0.7833, 0.3817, 0.2983], ["O", 0.3255, 0.0343, 0.1874], ["O", 0.7628, 0.8376, 0.9423], ["Ge", 0.0731, 0.8677, 0.1327], ["Al", 0.315, 0.8142, 0.0924], ["O", 0.718, 0.6169, 0.8998], ["O", 0.0476, 0.5506, 0.1432], ["O", 0.3216, 0.683, 0.4138], ["Ge", 0.959, 0.216, 0.9624], ["O", 0.1806, 0.8271, 0.0581], ["O", 0.643, 0.8344, 0.7762], ["O", 0.7458, 0.8908, 0.1608], ["O", 0.3945, 0.8843, 0.994], ["Ge", 0.1632, 0.1858, 0.3636]]}, "run_times": ["r²SCAN and HSE06 on the channel's crystal in our DFT code (4 atoms): 11 s on 16 vCPUs (Intel Xeon).", "melt, quench and vibrations of the glass with PET-MAD, 6 runs (123 atoms): 3,358 to 3,711 s each on 4 vCPUs (AMD EPYC).", "r²SCAN relaxation of the glass in our DFT code, 6 runs (123 atoms): 245 to 527 s each on 16 vCPUs (AMD EPYC, Intel Xeon).", "levels of the glass in our DFT code, once with HSE06 and twice with dielectric-dependent PBE0, 6 runs (123 atoms): 474 to 824 s each on 16 vCPUs (AMD EPYC, Intel Xeon).", "melt and quench of the insulator on the channel with PET-MAD, 10 runs (304 atoms): 665 to 2,648 s each on 16 vCPUs (AMD EPYC, Intel Xeon).", "r²SCAN relaxation of the stack in our DFT code, 10 runs (394 atoms): 432 to 2,229 s each on 16 vCPUs (AMD EPYC, Intel Xeon)."]}